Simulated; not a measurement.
{"fragment": "CH2N", "formula": "CH2N", "face": "Cu(111)", "about": "Part of a network of reactions for the thermal atomic layer deposition of Cu on itself. The slab was cut from the crystal at rev-vdW-DF2's lattice (a = 3.608 Å), and is 6.2 Å thick, with its lowest 50% of atoms held. In rev-vdW-DF2's tests of this slab with Cl, CO and an adatom, a finer k-mesh than the energies' moved an energy of adsorption by up to 0.02 eV (1.4%), a wider cell (where the site was the same) by 0.03 eV (2.2%), and more held layers by 0.04 eV (3.0%), where the percentages are of those energies' mean size.", "method": "Plane-wave PAW DFT. rev-vdW-DF2 made the structures and vibrations, from starts that learned potentials proposed, and r²SCAN+rVV10, optB88-vdW and RPBE are single points on those structures. optB88-vdW is close kin to rev-vdW-DF2, so their agreement shows little, and RPBE has no dispersion, so it binds large fragments too weakly. A star marks what is adsorbed. Each fragment is alone in its cell on a clean face, where a film that grows is crowded and rough. Energies are electronic, with no zero-point energy unless they say so. The slab is Cu64, with its lowest 32 atoms held, in a cell of 0.90 nm² by 22.5 Å, with a dipole correction. Its k-mesh is 2×2 shifted for structures and 4×4 shifted for energies, which are extrapolated from a Gaussian smearing of 0.2 eV. Each energy had a search for lower electronic states. rev-vdW-DF2's also tested for a magnet, and the other methods have spin only where it found one. Free molecules and solids were relaxed in rev-vdW-DF2 too, in cells and meshes of their own, and each method has one cutoff for them and the slab. Atoms count as bonded within 1.22 times the sum of their covalent radii plus 0.1 Å, and hollows of different stacking aren't told apart. Wavenumbers are with the slab held still, so by the reduced mass the stretch of a bond to one of its atoms is too low, by up to about half where that atom is much the lighter.", "search": "The learned potential PET-MAD relaxed 40 starts, which were made by docking it at random sites. It then tried 16 changes to the lowest. Another learned potential relaxed 96 more starts. DFT relaxed 5 of the proposed structures.", "known_errors": ["Against 9 binding energies of H, O and small molecules on Ru, Rh and Ir, derived from measurements, the mean absolute error was 0.33 eV (29% of the mean size) in rev-vdW-DF2, 0.49 (43%) in r²SCAN+rVV10, 0.33 (29%) in optB88-vdW and 0.29 (25%) in RPBE. In rev-vdW-DF2, all of them were too strong. RPBE's error is mostly that of NH₃ and two alkanes, which it binds too weakly or not at all. In rev-vdW-DF2, 7 differences between them of over 0.2 eV (0.61 on average) were 25% off, and 100% had the right sign. So rev-vdW-DF2 missed our pass mark (0.2 eV and 25%, with differences under 50% off and 85% right in sign). Trends between faces are barely tested. No measured case had a halogen, a precursor or a large ligand, or was on Mo or a compound.", "A random 75 early fragments were searched again, about three times as hard and from another seed. In rev-vdW-DF2 that found a state over 0.1 eV lower (3% of a mean formation energy) in 6 of them, by at most 0.8 eV. The larger ones among them had had about 50 to 65 starts on PET-MAD, where later ones have 112."], "formation_energy_eV": {"reaction": "CH4(g) + NH3(g) → CH2N* + 2.5 H2(g)", "rev-vdW-DF2": 2.07, "r²SCAN+rVV10": 2.11, "optB88-vdW": 2.0, "RPBE": 2.79, "range": "0.79 eV, 35% of their mean size (0.11 eV without RPBE)", "signs": "agree"}, "in_rev-vdW-DF2": {"bonded": "N to 3 Cu", "bonds_to_the_slab_Å": {"N4–Cu(s)": [1.94, 1.94, 2.14]}, "own_bonds_Å": {"C1–H2": 1.1, "C1–H3": 1.1, "C1–N4": 1.29}, "bader_charge_e": -0.5, "bader_charges_e": {"C1": 0.65, "H2": 0.04, "H3": 0.04, "N4": -1.24}, "work_function_eV": {"clean": 5.02, "with_it": 4.44}, "d_band_centre_of_the_bonded_atoms_when_clean_eV": -2.44, "largest_move_of_a_slab_atom_Å": 0.11, "wavenumbers_cm-1": "62 149 231 315 334 395 969 1133 1422 1543 2921 3002", "poses_and_their_eV_above_it_on_the_structures_mesh": [["N to 3 Cu", 0.0], ["N to 3 Cu", 0.04], ["N to 3 Cu", 0.07], ["N to 3 Cu", 0.11]], "structure_Å": "C1 0.00 0.00 2.54; H2 0.31 0.91 3.08; H3 -0.64 -0.72 3.08; N4 0.38 -0.22 1.33; Cu(s) 0.19 -1.68 0.07; Cu(s) -1.10 0.63 0.04; Cu(s) 1.55 0.68 0.07"}, "run_times": ["a search for a fragment's poses with the learned potential PET-MAD (68 atoms): 144 s on 16 vCPUs (AMD EPYC).", "relaxations with a learned potential, and not DFT (68 atoms): 11 s on one shared H100.", "rev-vdW-DF2 relaxation of a slab, 6 runs (64 to 68 atoms): 33 to 150 s each on 16 vCPUs (AMD EPYC, Intel Xeon).", "rev-vdW-DF2 single point on a slab, with a search for lower electronic states, 3 runs (64 to 68 atoms): 61 to 1,352 s each on 16 vCPUs (AMD EPYC, Intel Xeon).", "r²SCAN+rVV10 single point on a slab, with a search for lower electronic states, 2 runs (64 to 68 atoms): 156 to 161 s each on 16 vCPUs (AMD EPYC).", "optB88-vdW single point on a slab, with a search for lower electronic states, 2 runs (64 to 68 atoms): 51 to 79 s each on 16 vCPUs (AMD EPYC, Intel Xeon).", "RPBE single point on a slab, with a search for lower electronic states, 2 runs (64 to 68 atoms): 42 to 97 s each on 16 vCPUs (AMD EPYC, Intel Xeon).", "rev-vdW-DF2 force constants of an adsorbate by finite differences in the DFT code (68 atoms): 756 s on 16 vCPUs (Intel Xeon)."]}